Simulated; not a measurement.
{"material": "amorphous Ta₀.₉Sr₀.₁O₁.₇₁N₀.₄₃ on InP", "family": "amorphous insulators on silicon, germanium and other cubic channels", "design": {"channel": "InP", "host": "Ta", "guest": "Sr", "share": 0.1, "nitrogen": 0.2}, "what": "one periodic stack of amorphous Ta₀.₉Sr₀.₁O₁.₇₁N₀.₄₃ and InP(001), with two interfaces", "formula": "In48Sr4Ta39N21O82P40", "method": "A stack is periodic, with two abrupt interfaces on InP(001), and has no native oxide, interlayer, hydrogen or fixed charge. Both of the channel's faces end in In. The insulator has just enough extra anions to take the electrons of the faces' cut bonds. The insulator was melted and quenched between the faces by the learned potential PET-MAD, with every mass set to 25 u, under restraints that keep the channel whole, its back bonds free of anions, the anions apart and the film unpolarised. Then r²SCAN relaxed it for up to about eight steps at one k-point, with the channel's inner planes held, and lined up the two sides by the potentials at their atoms. The insulator's edges are medians over 6 cells of the glass alone, which PET-MAD quenched and r²SCAN relaxed. They are from PBE0 with 1/ε∞ of exact exchange, in one snapshot of PET-MAD's zero-point and 300 K vibrations. The channel's edges are HSE06's at r²SCAN's lattice, with the valence edge raised as spin–orbit coupling raises r²SCAN's. The code is our DFT code, but for the channel's lattice and spin–orbit shift and the glass's ε∞, which are VASP's.", "check_against_measurements": {"summary": "This method failed its check, against internal photoemission from one group on 12 channels and photoemission from seven groups on silicon. Between channels, a change in the insulator's conduction edge over the channel's valence edge was 0.68 eV off (root mean square), where 0.5 was allowed and predicting no change gives 0.70. A change of insulator was 0.69 eV off for electrons, against 0.64, and 0.87 for holes, against 0.92. Without silica, both were about twice as far off as predicting no change. Against internal photoemission, the conduction edges of insulators other than silica lay 0.5 eV too low on silicon, on average, and 0.5 eV too high on germanium. Barriers for holes were 0.7 eV too high on average, and Al₂O₃'s and HfO₂'s on silicon 0.9 to 2.3 eV too high. Nine of the alloy channels weren't compared, SiGe among them. The channel's gap, which the barrier for electrons subtracts, is unchecked, as are the density, the permittivity and the bonds.", "properties": {}}, "caveats": ["The potential feels no long-range field, and it sets where the ions near the interface end up, and so the interface's dipole. Melting eight pairs again in r²SCAN moved their mean barriers by up to 0.7 eV, and the standard errors leave that out.", "A stack has a gap if r²SCAN gives it over 0.3 eV at its one k-point. The others are averaged in, and the mean is unsound if they are the majority.", "By our own rule, a cell is partly crystallised if its cations' strongest Bragg peak is over half a perfect crystal's. Glassy ones have 0.15 to 0.4 of it, and some lie between.", "The hybrid's gaps of these glasses can miss those of real films by about 2 eV either way. Silica's is 9.9 eV against a measured 8.9 (Afanas'ev and Stesmans, 2000)."], "this_stack": {"electron_barrier_ev": 1.753, "hole_barrier_ev": 1.277, "r2scan_gap_at_one_k_point_ev": 1.887}, "mean_of_all_stacks": {"electron_barrier_ev": 1.548, "hole_barrier_ev": 1.48, "percent_with_a_gap": 100.0}, "partly_crystallised": false, "strongest_bragg_peak_of_the_cations": 0.271, "mean_atom_of_the_channel_faces": {"bonds_to_insulator_anions": 2.438, "bonds_to_insulator_cations": 0.188, "bonds_along_the_face": 0.0, "share_with_under_four_bonds": 0.0}, "largest_force_left_ev_angstrom": 0.093, "quench_ps": 13.8, "structure_from_learned_potential": {"lattice_angstrom": [[11.81, 0.0, 0.0], [0.0, 11.81, 0.0], [0.0, 0.0, 32.214]], "sites_fractional": [["In", 0.9985, 0.0306, 0.468], ["In", 0.2389, 0.2349, 0.4605], ["In", 0.0108, 0.4855, 0.4502], ["In", 0.2128, 0.7291, 0.461], ["In", 0.5194, 0.99, 0.4496], ["In", 0.7512, 0.2598, 0.4564], ["In", 0.462, 0.4627, 0.4541], ["In", 0.7891, 0.7553, 0.4578], ["P", 0.13, 0.3588, 0.4073], ["P", 0.3719, 0.1132, 0.4154], ["P", 0.1169, 0.8852, 0.4181], ["P", 0.3692, 0.6294, 0.4159], ["P", 0.6196, 0.3766, 0.4121], ["P", 0.8735, 0.1276, 0.4133], ["P", 0.641, 0.8569, 0.4101], ["P", 0.8806, 0.6184, 0.41], ["In", 0.9957, 0.2454, 0.3649], ["In", 0.2443, 0.9929, 0.3678], ["In", 0.0044, 0.7564, 0.3675], ["In", 0.2509, 0.501, 0.367], ["In", 0.4951, 0.2443, 0.3671], ["In", 0.7522, 0.0007, 0.3663], ["In", 0.4961, 0.7437, 0.3669], ["In", 0.7469, 0.5005, 0.3658], ["P", 0.125, 0.125, 0.3208], ["P", 0.375, 0.375, 0.3208], ["P", 0.125, 0.625, 0.3208], ["P", 0.375, 0.875, 0.3208], ["P", 0.625, 0.125, 0.3208], ["P", 0.875, 0.375, 0.3208], ["P", 0.625, 0.625, 0.3208], ["P", 0.875, 0.875, 0.3208], ["In", 0.0, 0.0, 0.2749], ["In", 0.25, 0.25, 0.2749], ["In", 0.0, 0.5, 0.2749], ["In", 0.25, 0.75, 0.2749], ["In", 0.5, 0.0, 0.2749], ["In", 0.75, 0.25, 0.2749], ["In", 0.5, 0.5, 0.2749], ["In", 0.75, 0.75, 0.2749], ["P", 0.125, 0.375, 0.2291], ["P", 0.375, 0.125, 0.2291], ["P", 0.125, 0.875, 0.2291], ["P", 0.375, 0.625, 0.2291], ["P", 0.625, 0.375, 0.2291], ["P", 0.875, 0.125, 0.2291], ["P", 0.625, 0.875, 0.2291], ["P", 0.875, 0.625, 0.2291], ["In", 0.0, 0.25, 0.1833], ["In", 0.25, 0.0, 0.1833], ["In", 0.0, 0.75, 0.1833], ["In", 0.25, 0.5, 0.1833], ["In", 0.5, 0.25, 0.1833], ["In", 0.75, 0.0, 0.1833], ["In", 0.5, 0.75, 0.1833], ["In", 0.75, 0.5, 0.1833], ["P", 0.125, 0.125, 0.1375], ["P", 0.375, 0.375, 0.1375], ["P", 0.125, 0.625, 0.1375], ["P", 0.375, 0.875, 0.1375], ["P", 0.625, 0.125, 0.1375], ["P", 0.875, 0.375, 0.1375], ["P", 0.625, 0.625, 0.1375], ["P", 0.875, 0.875, 0.1375], ["In", 0.0043, 0.9988, 0.0906], ["In", 0.2503, 0.248, 0.0905], ["In", 0.9983, 0.5017, 0.0902], ["In", 0.2421, 0.7559, 0.0916], ["In", 0.494, 0.0048, 0.0926], ["In", 0.7523, 0.2524, 0.0914], ["In", 0.5028, 0.497, 0.092], ["In", 0.7523, 0.7485, 0.092], ["P", 0.1277, 0.3753, 0.0449], ["P", 0.3732, 0.1227, 0.0428], ["P", 0.1379, 0.8878, 0.0413], ["P", 0.3651, 0.62, 0.0478], ["P", 0.6403, 0.3914, 0.0458], ["P", 0.8873, 0.1327, 0.047], ["P", 0.6273, 0.8821, 0.0501], ["P", 0.8804, 0.6368, 0.0439], ["In", 0.0033, 0.2628, 0.9944], ["In", 0.2843, 0.9901, 0.984], ["In", 0.0083, 0.7673, 0.9956], ["In", 0.2304, 0.5207, 0.9988], ["In", 0.5209, 0.2472, 0.0082], ["In", 0.742, 0.0222, 0.0058], ["In", 0.4967, 0.7529, 0.013], ["In", 0.784, 0.5047, 0.9916], ["N", 0.098, 0.1588, 0.498], ["Ta", 0.8752, 0.3743, 0.5399], ["O", 0.3407, 0.4084, 0.6632], ["Ta", 0.0995, 0.2287, 0.888], ["O", 0.2562, 0.8776, 0.8063], ["N", 0.6453, 0.15, 0.976], ["Ta", 0.649, 0.8347, 0.842], ["Ta", 0.5959, 0.7993, 0.5486], ["O", 0.3618, 0.8642, 0.8829], ["O", 0.4569, 0.8588, 0.5844], ["O", 0.5191, 0.7159, 0.8664], ["O", 0.0878, 0.6199, 0.9742], ["N", 0.7104, 0.9773, 0.8358], ["O", 0.5565, 0.1647, 0.5566], ["N", 0.738, 0.2602, 0.526], ["N", 0.7654, 0.236, 0.6935], ["N", 0.3278, 0.381, 0.4813], ["O", 0.1283, 0.5206, 0.7593], ["O", 0.0434, 0.3755, 0.8954], ["Ta", 0.0416, 0.508, 0.9298], ["O", 0.911, 0.9986, 0.901], ["O", 0.9464, 0.4353, 0.971], ["O", 0.1362, 0.0553, 0.872], ["N", 0.0827, 0.5148, 0.6075], ["O", 0.7919, 0.1885, 0.8126], ["O", 0.2355, 0.3492, 0.5894], ["O", 0.9164, 0.5673, 0.8954], ["O", 0.8648, 0.5926, 0.6331], ["O", 0.2583, 0.259, 0.882], ["O", 0.0608, 0.3951, 0.5286], ["Ta", 0.6537, 0.6203, 0.7581], ["O", 0.9531, 0.2601, 0.5702], ["Ta", 0.7053, 0.151, 0.6471], ["Sr", 0.3493, 0.0532, 0.5797], ["N", 0.3647, 0.4779, 0.7591], ["N", 0.1027, 0.605, 0.4843], ["Ta", 0.0704, 0.8407, 0.5978], ["O", 0.6316, 0.4667, 0.7298], ["O", 0.5355, 0.2741, 0.6958], ["N", 0.7396, 0.7576, 0.5204], ["O", 0.3237, 0.2134, 0.7927], ["O", 0.7042, 0.3996, 0.9467], ["O", 0.5233, 0.407, 0.5205], ["Ta", 0.9577, 0.6991, 0.8655], ["O", 0.8721, 0.2159, 0.9546], ["O", 0.6704, 0.3712, 0.8578], ["O", 0.9657, 0.7862, 0.9244], ["Ta", 0.9672, 0.5631, 0.7626], ["Sr", 0.6476, 0.8317, 0.6625], ["O", 0.911, 0.5453, 0.5467], ["Ta", 0.6352, 0.233, 0.8411], ["N", 0.187, 0.5544, 0.6763], ["O", 0.6208, 0.2763, 0.6202], ["O", 0.8121, 0.3384, 0.7583], ["N", 0.213, 0.4673, 0.9366], ["Ta", 0.0873, 0.9267, 0.7959], ["O", 0.6323, 0.853, 0.9116], ["Ta", 0.8446, 0.0575, 0.8477], ["O", 0.1167, 0.613, 0.8844], ["Ta", 0.8146, 0.6438, 0.583], ["Ta", 0.1048, 0.5605, 0.5414], ["O", 0.3839, 0.1697, 0.637], ["O", 0.6058, 0.6966, 0.7136], ["Ta", 0.6178, 0.3303, 0.56], ["N", 0.2661, 0.5289, 0.5507], ["N", 0.9663, 0.4472, 0.7013], ["Ta", 0.0239, 0.5623, 0.6618], ["O", 0.8096, 0.5904, 0.7536], ["N", 0.9495, 0.988, 0.8108], ["Ta", 0.3484, 0.3853, 0.5406], ["O", 0.8366, 0.8481, 0.6909], ["O", 0.1618, 0.0602, 0.7789], ["O", 0.049, 0.7345, 0.6453], ["O", 0.8785, 0.3858, 0.4808], ["O", 0.5927, 0.2539, 0.7829], ["Sr", 0.6088, 0.5318, 0.8965], ["O", 0.7604, 0.6544, 0.9494], ["Ta", 0.2395, 0.4616, 0.7233], ["Ta", 0.9856, 0.0925, 0.6229], ["O", 0.2884, 0.2236, 0.5348], ["N", 0.4985, 0.197, 0.8714], ["O", 0.2896, 0.7929, 0.514], ["Ta", 0.7851, 0.7953, 0.9287], ["O", 0.679, 0.748, 0.795], ["O", 0.9467, 0.4449, 0.8035], ["Ta", 0.6573, 0.3154, 0.7345], ["O", 0.6351, 0.1144, 0.4719], ["O", 0.0551, 0.8731, 0.7425], ["Ta", 0.9207, 0.2921, 0.7088], ["N", 0.0301, 0.9495, 0.6485], ["Ta", 0.0593, 0.9397, 0.9008], ["O", 0.3429, 0.6721, 0.9231], ["Ta", 0.67, 0.0796, 0.528], ["O", 0.1085, 0.2872, 0.8205], ["Ta", 0.1809, 0.2201, 0.7745], ["O", 0.8236, 0.8862, 0.9752], ["O", 0.5592, 0.9444, 0.5125], ["O", 0.978, 0.6723, 0.8069], ["O", 0.449, 0.3269, 0.9552], ["Ta", 0.7299, 0.2412, 0.9385], ["O", 0.44, 0.6984, 0.7831], ["O", 0.1133, 0.7135, 0.5632], ["Ta", 0.377, 0.7936, 0.8266], ["O", 0.1449, 0.929, 0.9481], ["Sr", 0.3516, 0.0591, 0.838], ["O", 0.6642, 0.7143, 0.5959], ["O", 0.2321, 0.8747, 0.5921], ["O", 0.9981, 0.9586, 0.5645], ["O", 0.8285, 0.0476, 0.5177], ["Ta", 0.4179, 0.5483, 0.8067], ["N", 0.9033, 0.7755, 0.5828], ["O", 0.9933, 0.6708, 0.7139], ["O", 0.3242, 0.6466, 0.6115], ["N", 0.807, 0.7619, 0.8672], ["O", 0.3524, 0.097, 0.937], ["O", 0.0722, 0.834, 0.8547], ["O", 0.0951, 0.1917, 0.9436], ["Ta", 0.4685, 0.7876, 0.9205], ["O", 0.1995, 0.3064, 0.7243], ["O", 0.4143, 0.8704, 0.9696], ["O", 0.3936, 0.4773, 0.8644], ["O", 0.9938, 0.2021, 0.6655], ["N", 0.8263, 0.0934, 0.6153], ["Ta", 0.273, 0.5625, 0.8931], ["O", 0.4603, 0.3736, 0.5903], ["O", 0.2965, 0.6476, 0.8366], ["O", 0.5763, 0.5362, 0.8058], ["Ta", 0.243, 0.5002, 0.6193], ["Ta", 0.12, 0.242, 0.5484], ["O", 0.5373, 0.677, 0.9557], ["O", 0.9169, 0.8686, 0.4869], ["Ta", 0.3924, 0.2326, 0.9136], ["Ta", 0.3392, 0.7547, 0.5673], ["O", 0.6176, 0.0328, 0.6619], ["Ta", 0.9854, 0.8313, 0.6911], ["O", 0.9538, 0.1993, 0.858], ["O", 0.1238, 0.1304, 0.5912], ["Ta", 0.4521, 0.3001, 0.6465], ["O", 0.5009, 0.8981, 0.8202], ["O", 0.4834, 0.6958, 0.5356], ["O", 0.7016, 0.9409, 0.5668], ["Ta", 0.8501, 0.8907, 0.5413], ["Ta", 0.9299, 0.2854, 0.8035], ["O", 0.7307, 0.1615, 0.8868], ["O", 0.7391, 0.4404, 0.5706], ["N", 0.9967, 0.2216, 0.7552]]}, "structure_after_r2scan": {"lattice_angstrom": [[11.81, 0.0, 0.0], [0.0, 11.81, 0.0], [0.0, 0.0, 32.214]], "sites_fractional": [["In", 0.9964, 0.0305, 0.4691], ["In", 0.2343, 0.2352, 0.4601], ["In", 0.0063, 0.487, 0.4503], ["In", 0.2102, 0.7271, 0.4603], ["In", 0.5157, 0.9901, 0.4511], ["In", 0.748, 0.257, 0.4577], ["In", 0.4609, 0.4631, 0.4549], ["In", 0.7831, 0.7548, 0.4579], ["P", 0.128, 0.361, 0.4075], ["P", 0.3703, 0.1137, 0.4156], ["P", 0.1153, 0.8853, 0.4183], ["P", 0.3683, 0.6286, 0.416], ["P", 0.6186, 0.3758, 0.4129], ["P", 0.8724, 0.1276, 0.4141], ["P", 0.6376, 0.8585, 0.4106], ["P", 0.877, 0.619, 0.4099], ["In", 0.9948, 0.2448, 0.3652], ["In", 0.2441, 0.9925, 0.368], ["In", 0.0033, 0.7561, 0.3679], ["In", 0.2505, 0.5005, 0.367], ["In", 0.4949, 0.2437, 0.3676], ["In", 0.7517, 0.0004, 0.3669], ["In", 0.4957, 0.7437, 0.367], ["In", 0.7453, 0.4986, 0.3659], ["P", 0.125, 0.125, 0.3208], ["P", 0.375, 0.375, 0.3208], ["P", 0.125, 0.625, 0.3208], ["P", 0.375, 0.875, 0.3208], ["P", 0.625, 0.125, 0.3208], ["P", 0.875, 0.375, 0.3208], ["P", 0.625, 0.625, 0.3208], ["P", 0.875, 0.875, 0.3208], ["In", 0.0, 0.0, 0.2749], ["In", 0.25, 0.25, 0.2749], ["In", 0.0, 0.5, 0.2749], ["In", 0.25, 0.75, 0.2749], ["In", 0.5, 0.0, 0.2749], ["In", 0.75, 0.25, 0.2749], ["In", 0.5, 0.5, 0.2749], ["In", 0.75, 0.75, 0.2749], ["P", 0.125, 0.375, 0.2291], ["P", 0.375, 0.125, 0.2291], ["P", 0.125, 0.875, 0.2291], ["P", 0.375, 0.625, 0.2291], ["P", 0.625, 0.375, 0.2291], ["P", 0.875, 0.125, 0.2291], ["P", 0.625, 0.875, 0.2291], ["P", 0.875, 0.625, 0.2291], ["In", 0.0, 0.25, 0.1833], ["In", 0.25, 0.0, 0.1833], ["In", 0.0, 0.75, 0.1833], ["In", 0.25, 0.5, 0.1833], ["In", 0.5, 0.25, 0.1833], ["In", 0.75, 0.0, 0.1833], ["In", 0.5, 0.75, 0.1833], ["In", 0.75, 0.5, 0.1833], ["P", 0.125, 0.125, 0.1375], ["P", 0.375, 0.375, 0.1375], ["P", 0.125, 0.625, 0.1375], ["P", 0.375, 0.875, 0.1375], ["P", 0.625, 0.125, 0.1375], ["P", 0.875, 0.375, 0.1375], ["P", 0.625, 0.625, 0.1375], ["P", 0.875, 0.875, 0.1375], ["In", 0.0061, 0.9972, 0.09], ["In", 0.2512, 0.2471, 0.0902], ["In", 0.9988, 0.501, 0.0901], ["In", 0.241, 0.757, 0.0912], ["In", 0.494, 0.005, 0.0924], ["In", 0.7525, 0.2521, 0.0914], ["In", 0.5027, 0.4974, 0.092], ["In", 0.7527, 0.7482, 0.0921], ["P", 0.1273, 0.374, 0.0448], ["P", 0.3723, 0.1201, 0.0416], ["P", 0.1395, 0.8889, 0.0396], ["P", 0.3655, 0.6213, 0.0479], ["P", 0.6411, 0.3918, 0.0459], ["P", 0.8886, 0.1338, 0.0467], ["P", 0.631, 0.8857, 0.05], ["P", 0.8802, 0.6356, 0.0439], ["In", 0.0025, 0.2614, 0.9937], ["In", 0.2878, 0.9899, 0.9804], ["In", 0.0054, 0.767, 0.9962], ["In", 0.2306, 0.5196, 0.9995], ["In", 0.5222, 0.2461, 0.0091], ["In", 0.7468, 0.0228, 0.0047], ["In", 0.496, 0.7585, 0.0145], ["In", 0.7813, 0.5036, 0.9922], ["N", 0.0999, 0.158, 0.4985], ["Ta", 0.8766, 0.3728, 0.5398], ["O", 0.3402, 0.4076, 0.6645], ["Ta", 0.0995, 0.2255, 0.8887], ["O", 0.2611, 0.882, 0.8067], ["N", 0.6493, 0.1541, 0.9758], ["Ta", 0.6558, 0.8295, 0.8411], ["Ta", 0.5871, 0.7947, 0.5494], ["O", 0.3665, 0.8542, 0.8839], ["O", 0.4502, 0.8523, 0.5844], ["O", 0.5321, 0.7109, 0.8672], ["O", 0.0881, 0.6202, 0.9742], ["N", 0.7164, 0.972, 0.833], ["O", 0.5591, 0.1627, 0.5592], ["N", 0.7373, 0.2577, 0.5267], ["N", 0.7634, 0.2239, 0.6946], ["N", 0.3288, 0.3766, 0.4819], ["O", 0.1265, 0.5087, 0.7584], ["O", 0.0459, 0.3731, 0.8964], ["Ta", 0.0423, 0.5063, 0.9306], ["O", 0.9084, 0.9888, 0.9022], ["O", 0.9464, 0.4359, 0.9715], ["O", 0.14, 0.0551, 0.8719], ["N", 0.0809, 0.513, 0.6072], ["O", 0.7954, 0.1801, 0.812], ["O", 0.2304, 0.3475, 0.5886], ["O", 0.9166, 0.5609, 0.8935], ["O", 0.8621, 0.5911, 0.6321], ["O", 0.2571, 0.2601, 0.8824], ["O", 0.059, 0.3931, 0.5291], ["Ta", 0.6524, 0.6113, 0.7575], ["O", 0.9523, 0.2573, 0.5707], ["Ta", 0.6994, 0.1486, 0.6469], ["Sr", 0.3487, 0.0489, 0.5808], ["N", 0.3648, 0.4799, 0.7589], ["N", 0.1, 0.6043, 0.4848], ["Ta", 0.0668, 0.8383, 0.5986], ["O", 0.6317, 0.4588, 0.73], ["O", 0.5362, 0.2675, 0.6965], ["N", 0.7357, 0.7524, 0.5212], ["O", 0.3201, 0.1908, 0.7963], ["O", 0.7063, 0.4032, 0.9449], ["O", 0.5217, 0.403, 0.5212], ["Ta", 0.9634, 0.6939, 0.8646], ["O", 0.8716, 0.2185, 0.9525], ["O", 0.6959, 0.3638, 0.8571], ["O", 0.9709, 0.7818, 0.9219], ["Ta", 0.9678, 0.5549, 0.7626], ["Sr", 0.6411, 0.8277, 0.663], ["O", 0.9105, 0.5419, 0.5462], ["Ta", 0.6412, 0.2302, 0.8418], ["N", 0.1821, 0.548, 0.6767], ["O", 0.6205, 0.2801, 0.6217], ["O", 0.8122, 0.3312, 0.758], ["N", 0.2126, 0.4652, 0.9374], ["Ta", 0.0935, 0.9207, 0.7941], ["O", 0.6412, 0.8526, 0.9115], ["Ta", 0.8471, 0.0518, 0.8484], ["O", 0.1183, 0.6092, 0.8847], ["Ta", 0.8115, 0.6404, 0.5816], ["Ta", 0.1063, 0.5588, 0.5419], ["O", 0.3837, 0.1704, 0.6374], ["O", 0.6045, 0.6866, 0.7129], ["Ta", 0.6174, 0.3294, 0.5609], ["N", 0.2669, 0.5272, 0.5504], ["N", 0.9626, 0.4379, 0.6996], ["Ta", 0.0195, 0.5559, 0.6616], ["O", 0.8087, 0.582, 0.7551], ["N", 0.9621, 0.985, 0.8153], ["Ta", 0.3482, 0.3806, 0.5411], ["O", 0.8312, 0.8391, 0.6907], ["O", 0.1555, 0.0499, 0.7698], ["O", 0.0466, 0.7308, 0.6451], ["O", 0.8782, 0.3828, 0.4808], ["O", 0.5931, 0.2463, 0.7842], ["Sr", 0.6835, 0.5467, 0.8863], ["O", 0.7713, 0.6593, 0.9491], ["Ta", 0.242, 0.4536, 0.7229], ["Ta", 0.9791, 0.0879, 0.6213], ["O", 0.2895, 0.2201, 0.5362], ["N", 0.5054, 0.2135, 0.8747], ["O", 0.2888, 0.7934, 0.5127], ["Ta", 0.7937, 0.8002, 0.9285], ["O", 0.6796, 0.7417, 0.794], ["O", 0.9446, 0.439, 0.8045], ["Ta", 0.658, 0.3071, 0.7357], ["O", 0.6311, 0.1129, 0.4734], ["O", 0.0477, 0.8613, 0.7433], ["Ta", 0.9197, 0.2819, 0.7084], ["N", 0.0222, 0.9441, 0.6482], ["Ta", 0.0608, 0.9355, 0.8981], ["O", 0.3575, 0.6587, 0.9239], ["Ta", 0.67, 0.0771, 0.5291], ["O", 0.1068, 0.2746, 0.8206], ["Ta", 0.1824, 0.2083, 0.7745], ["O", 0.8382, 0.8828, 0.977], ["O", 0.5565, 0.9412, 0.5135], ["O", 0.9835, 0.6647, 0.806], ["O", 0.4388, 0.331, 0.96], ["Ta", 0.7293, 0.2437, 0.9366], ["O", 0.4434, 0.6961, 0.7847], ["O", 0.1299, 0.7113, 0.5643], ["Ta", 0.3802, 0.7946, 0.8271], ["O", 0.1487, 0.9254, 0.9447], ["Sr", 0.3593, 0.0549, 0.8489], ["O", 0.6623, 0.7134, 0.5961], ["O", 0.228, 0.8752, 0.5929], ["O", 0.9911, 0.9581, 0.5662], ["O", 0.8273, 0.0442, 0.5168], ["Ta", 0.418, 0.5454, 0.8077], ["N", 0.9081, 0.7678, 0.5799], ["O", 0.9892, 0.6609, 0.7134], ["O", 0.3206, 0.6426, 0.6127], ["N", 0.8095, 0.7533, 0.8665], ["O", 0.358, 0.1022, 0.9342], ["O", 0.0801, 0.8257, 0.8537], ["O", 0.0975, 0.1869, 0.9444], ["Ta", 0.4786, 0.7752, 0.9215], ["O", 0.2114, 0.2967, 0.7257], ["O", 0.4184, 0.8682, 0.9679], ["O", 0.38, 0.4651, 0.8616], ["O", 0.9925, 0.1939, 0.665], ["N", 0.8195, 0.0936, 0.6138], ["Ta", 0.275, 0.5575, 0.8932], ["O", 0.4584, 0.3746, 0.5914], ["O", 0.3018, 0.649, 0.8385], ["O", 0.577, 0.529, 0.8065], ["Ta", 0.2416, 0.4989, 0.6205], ["Ta", 0.1206, 0.2408, 0.5498], ["O", 0.5508, 0.6798, 0.9597], ["O", 0.9141, 0.8659, 0.4862], ["Ta", 0.3914, 0.2456, 0.915], ["Ta", 0.3263, 0.7493, 0.5666], ["O", 0.6123, 0.029, 0.6601], ["Ta", 0.9798, 0.8236, 0.6911], ["O", 0.9514, 0.1969, 0.8601], ["O", 0.1207, 0.1275, 0.5916], ["Ta", 0.4533, 0.2991, 0.6474], ["O", 0.5058, 0.8965, 0.8226], ["O", 0.4773, 0.6902, 0.5361], ["O", 0.7018, 0.9366, 0.5664], ["Ta", 0.8476, 0.8857, 0.5404], ["Ta", 0.9314, 0.2791, 0.804], ["O", 0.7295, 0.1509, 0.8869], ["O", 0.7383, 0.4395, 0.5703], ["N", 0.9989, 0.2186, 0.7551]]}, "definitions": "The barrier for holes is the channel's valence edge less the insulator's, and that for electrons is the insulator's conduction edge less the channel's. By our own rule, the glass's valence edge passes over one filled level for every 20 anions, which in oxides usually puts it 0.2 to 0.7 eV under the highest, and with nitrogen can put it further. Its conduction edge passes over up to as many empty levels that are spread over fewer than ten atoms.", "run_times": ["r²SCAN and HSE06 on the channel's crystal in our DFT code (8 atoms): 28 s on 16 vCPUs (AMD EPYC).", "melt, quench and vibrations of the glass with PET-MAD, 6 runs (94 atoms): 1,046 to 1,447 s each on 4 vCPUs (Intel Xeon).", "r²SCAN relaxation of the glass in our DFT code, 6 runs (94 atoms): 222 to 1,419 s each on 16 vCPUs (Intel Xeon).", "levels of the glass in our DFT code, once with HSE06 and twice with dielectric-dependent PBE0, 6 runs (94 atoms): 174 to 689 s each on 16 vCPUs (AMD EPYC, Intel Xeon).", "melt and quench of the insulator on the channel with PET-MAD, 10 runs (234 atoms): 717 to 6,913 s each on 16 vCPUs (AMD EPYC, Intel Xeon).", "r²SCAN relaxation of the stack in our DFT code, 10 runs (234 atoms): 227 to 833 s each on 16 vCPUs (AMD EPYC, Intel Xeon)."]}